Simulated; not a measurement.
{"formula": "RbYCuBr5", "space_group": "C2/c", "property": "orbital make-up of the electronic states", "method": {"name": "r²SCAN+rVV10, with Löwdin's projections of the states", "program": "our DFT code", "known_error": "In our tests on 61 crystals, our DFT code and VASP agreed within 0.05 eV on a centre and 1 point on a share nine times in ten, but another choice of orbitals often changes a share by 10 to 60% of itself, and typically moves a centre by 0.1 eV, or by 0.3 for an early metal's d and 0.7 for a metal's p."}, "notes": ["Our DFT code projects the states on free atoms' orbitals, made orthogonal by Löwdin's method, and our own script averages over energy, so counts and shares are approximate.", "A shell's centre is the mean energy of the middle 80% of its filled states, over all its element's atoms, and its marks are the means around their 10% and 90% points. Its count includes its share of the bonds, so a formally empty shell has one too.", "Energies are from the valence-band top, and states are counted down to −12 eV, or −17 for Rb 4p, Y 4d and Br 4p. A shell may have gaps between its marks, so its centre is a mean and needn't be a level. Weight in a distant band can pull a mark far out, and the centre too.", "The shares of the highest filled and the lowest empty state are means over any states that are degenerate with them. Those within 0.3 eV can differ, since a flatter band nearby can outweigh that state.", "The rest of the states lies in shells that aren't named, such as most elements' outer s, or in no orbital, as between the atoms. Most metals' empty p shells aren't projected on, so their neighbours' counts and shares take in part of that weight.", "The d shell of Y is wide enough to take in part of the neighbours' states, so its weight in the filled states can be too high.", "These states are calculated without spin–orbit coupling, which would split Br 4p and Rb 4p.", "The remaining notes are on the crystal's structure and ground state.", "r²SCAN binds monovalent Cu in halides too weakly against divalent Cu and the metal, by 0.3 to 0.5 eV for each Cu atom in our tests against measurement. So it makes the real CuCl, CuBr and CuI unstable, and halides with less Cu too stable.", "r²SCAN+rVV10 puts Cu's and Ag's filled d levels too high, so such a compound's gap is typically 1 to 2 eV too narrow, and can close."], "values": {"filled_shells": {"Rb 4p": {"electrons_per_atom": 6.0, "centre_eV": -10.73, "lower_mark_eV": -10.8, "upper_mark_eV": -10.7}, "Y 4d": {"electrons_per_atom": 1.7, "centre_eV": null, "lower_mark_eV": null, "upper_mark_eV": -1.8}, "Cu 3d": {"electrons_per_atom": 9.9, "centre_eV": -0.49, "lower_mark_eV": -2.5, "upper_mark_eV": -0.1}, "Br 4p": {"electrons_per_atom": 5.5, "centre_eV": -3.22, "lower_mark_eV": -4.5, "upper_mark_eV": -2.1}}, "shares_within_0.3_eV_of_the_valence_band_top_percent": {"Cu 3d": 80, "Br 4p": 16, "Y 4d": 2, "the rest": 2}, "shares_within_0.3_eV_of_the_conduction_band_bottom_percent": {"Y 4d": 84, "Br 4p": 5, "the rest": 10}, "shares_of_the_highest_filled_state_percent": {"Cu 3d": 74, "Br 4p": 24, "the rest": 2}, "shares_of_the_lowest_empty_state_percent": {"Y 4d": 81, "Br 4p": 2, "the rest": 16}}, "structure": {"cell": {"a": 9.085, "b": 12.111, "c": 10.22, "beta": 111.43}, "sites": [["Rb", "4e", 0, 0.3642, 0.25], ["Y", "4a", 0, 0, 0], ["Cu", "4e", 0, 0.6875, 0.25], ["Br", "4e", 0, 0.0881, 0.25], ["Br", "8f", 0.1192, 0.2053, 0.6139], ["Br", "8f", 0.1929, 0.4199, 0.9438]], "relaxed_in": "r²SCAN+rVV10", "starting_structure": "a calculated one from the Alexandria database"}, "ground_state": {"method": "r²SCAN+rVV10", "program": "our DFT code", "energy_above_hull_meV_per_atom": 53, "magnetic_order": "none"}, "notes_on_the_results": {"notes": ["Part of Y 4d lies far down, among the s bands, which pull its lower mark down to −14.5 eV, and can pull its centre too, which comes out at −4.72 eV, so neither is given as a value.", "The highest energy at which Rb 4p holds most of the states is −10.69 eV, and the next band begins 5.50 eV above that."]}, "run_times": {"this_property": ["Our DFT code, r²SCAN+rVV10 single point with density of states (16 atoms, 48 k-points, 384-point k-mesh for the density of states): 73 s on 16 vCPUs (Intel Xeon)."]}}